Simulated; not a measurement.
{"formula": "Li2MgIrO4", "space_group": "P2/m", "property": "band gap", "method": {"name": "HSE06, without phonons or spin–orbit coupling", "program": "dft", "known_error": "In our one test on a magnet of a 4d or 5d metal HSE06's gap was about 2 eV wider than the measured one, and in 44 magnetic insulators of 3d metals it missed by 0.7 eV on average."}, "notes": ["The least direct gap is taken within one spin.", "HSE06's band edges were sought on its k-mesh, at points where the ground state's bands lie at or near their edges, and where its own levels pointed to a narrower gap. So a place that symmetry doesn't fix is usually taken from those bands, and is only rough.", "HSE06 with spin–orbit coupling isn't set up here for magnets.", "Spin–orbit coupling, which is left out, may change this gap.", "An atomic sphere holds only a third to three quarters of a 4d or 5d ion's spin.", "Coordinates of k are in the reciprocal axes of the conventional cell.", "The remaining notes are on the crystal's structure and ground state.", "Without a U, r²SCAN can turn an insulating oxide or halide with moments into a metal.", "The magnetic orders were compared without spin–orbit coupling, which is strong on Ir, and can change which is lowest.", "r²SCAN can give a metal moments that are too large, or that the real one lacks, and can choose the wrong order."], "caution": "Some of these results are doubtful; see the notes after them.", "structure": {"cell": {"a": 5.047, "b": 3.064, "c": 5.073, "beta": 108.69}, "sites": [["Li", "1a", 0, 0, 0], ["Li", "1f", 0, 0.5, 0.5], ["Mg", "1e", 0.5, 0.5, 0], ["Ir", "1g", 0.5, 0, 0.5], ["O", "2m", 0.2667, 0, 0.7565], ["O", "2n", 0.2732, 0.5, 0.2737]], "relaxed_in": "r²SCAN", "starting_structure": "a calculated one, made by putting other elements into a structure from the Materials Project or the Crystallography Open Database and relaxing it with the learned potential PET-OMat"}, "values": {"band_gap_eV": 1.1, "gap_type": "indirect", "valence_top_at": "near k = (0.25, 0.3, 0.21)", "conduction_bottom_at": "near k = (0.32, 0.36, 0.27)", "least_direct_gap_eV": 1.17, "least_direct_gap_at": "near k = (0.28, 0.33, 0.24)", "band_gap_with_spin_orbit_eV": null, "sizes_of_the_largest_moments_within_atomic_spheres_μB": {"Ir": 0.51}}, "ground_state": {"method": "r²SCAN", "program": "dft", "energy_above_hull_meV_per_atom": 37, "band_gap_eV": 0.0, "band_gap_with_spin_orbit_eV": 0.0, "magnetic_order": "ferromagnetic", "kind_of_order_is_decided_in_this_method": false}, "notes_on_the_results": {"notes": ["At their nearest, the two edges' k-points lie 0.20 Å⁻¹ apart.", "Both edges belong to the minority spin.", "HSE06's state is the lower of two that were found with the d or f orbitals filled differently, by 2 meV per atom.", "HSE06 can hold up moments and open a false gap in a compound of a 4d or 5d metal that is really a metal, as many ruthenates and molybdates are.", "The structure was relaxed as a metal's, since r²SCAN leaves it no gap.", "The remaining notes are on the crystal's structure and ground state.", "The magnetic order is undecided, since the lowest states are too close to rank with confidence.", "Spin–orbit coupling takes the ground state's density of states at the Fermi level from 0.34 to 0.11 per eV per atom."]}, "run_times": {"this_property": ["HSE06 single point with band energies, 4 runs (8 atoms, 250 k-points, spin-polarised): from 39 s to 71 s (both of those: bands at 15 k-points) on 16 vCPUs, summing to 3.7 min.", "PBEsol+U single point, 5 runs (8 atoms, 45 k-points, spin-polarised): 6 to 26 s each on 4 vCPUs (Intel Xeon), summing to 71 s.", "PBEsol+U search for the lowest filling of the orbitals (8 atoms, 45 k-points, spin-polarised, light settings): 46 s on 4 vCPUs (Intel Xeon).", "PBEsol+U single point, 2 runs (8 atoms, 45 k-points, spin-polarised): 7 to 10 s each on 4 vCPUs (Intel Xeon).", "Together these used 68 vCPU-minutes."]}}